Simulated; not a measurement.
{"material": "Ag(111) on Ti₂N(101) (anti-rutile structure)", "family": "metal films on conducting carbides and nitrides", "design": {"metal": "Ag(111)", "substrate": "Ti2N(101)"}, "interface": "Ag(111) on Ti₂N(101) (anti-rutile structure)", "metal_structure": "fcc", "model": "A clean film on a clean face, at 0 K. It is strained to a common cell with at least six of its atoms to a layer, and never to a smaller one or a multiple of that, even where the two lattices match, so it usually meets the face at many different sites. The work of adhesion is the work to part them, or twice the metal's surface energy if that is less. The contact angle follows from it by the Young–Dupré equation.", "method": "r²SCAN+rVV10 with PAW at 450 eV, in the DFT code. The learned potential PET-MAD searched for the face's reconstruction and the film's placing, and DFT relaxed the lowest that it found, with the ceramic's lower half held and the film's outer layers rigid. There is no dipole correction. Each material's crystal and surface energy, and an insulator's band edges, were calculated once beforehand, and aren't among this design's timed runs.", "check_against_measurements": {"summary": "The work of adhesion was compared with published wetting, mostly read at second hand (Samsonov 1980, Xiao 1996, Nicholas 1998, Frage 2002, and others). Nearly all is of liquid drops, whose works were divided by 0.78, the median ratio of the liquids' measured tensions to the calculated surface energies. Only six pairs on these crystals were scored, too few for a verdict. Changes between Ag, Cu, Co and Ni on TiN were 0.89 J/m² off, against 1.68 for predicting none. The one change of substrate was 2.7 J/m² off, against a single doubtful angle for Co on ZrN, so the least change is supported only for a change of metal. On TiN and TiC, Ag, Cu, Co and Sn came out 0.5 to 1.2 J/m² too high. Pairs that reacted in the laboratory or were disputed were left out, though some are allowed here, such as Co on TiC. The angle was not scored, and the height is unchecked. Those six are all on the rock salt structure. Two that were found later, Cu on Mo₂C and Ag on Ti₂SnC, were missed by 0.1 and 0.2 J/m². The second was calculated to wet fully, so its value is just twice silver's surface energy. The other structures are unchecked, as are films of Sb, Bi and compounds.", "properties": {"work of adhesion": {"bar": "missed, with an error in a change of 1.30 J/m² where at most 0.45 was allowed, on 4 independent changes where 8 were needed", "least_change_taken_as_resolved": "1.5 J/m²"}}}, "caution": "Some of these results are doubtful; see the notes after them.", "work_of_adhesion_J_per_m2": 2.19, "work_to_part_J_per_m2": 2.19, "work_to_part_before_sides_relax_J_per_m2": 2.43, "work_to_part_by_PET_MAD_J_per_m2": 1.8, "given_back_as_sides_relax_J_per_m2": {"film": 0.12, "ceramic": 0.12}, "contact_angle_degrees": 39, "metal_surface_energy_J_per_m2": 1.24, "ceramic_surface_energy_mean_of_both_faces_J_per_m2": 2.99, "first_layer_above_highest_ceramic_atom_angstrom": 2.26, "first_layer_to_nearest_ceramic_atom": {"Ag–Ti": {"least_angstrom": 2.65, "mean_angstrom": 2.87, "film_atoms": 15, "film_atoms_near_the_least": 11, "near_means_within_angstrom": 0.35}, "Ag–N": {"least_angstrom": 2.84, "mean_angstrom": 3.28, "film_atoms": 15, "film_atoms_near_the_least": 4, "near_means_within_angstrom": 0.35}}, "in_the_top_angstrom_of_a_cell_of_the_bare_face": "2 Ti and 2 N", "area_angstrom2": 113.8, "film_principal_strains": [0.0614, -0.0062], "angle_as_laid_between_film_shortest_in_plane_bond_and_face_shortest_repeat_degrees": 7.4, "k_mesh": [4, 2, 1], "crystals": ["Ti₂N is indexed in P42/mnm, with a = 4.925 Å, c = 3.019 Å, as DFT relaxed it. It started from the Crystallography Open Database's entry 1100031, which PET-MAD relaxed first."], "structure_relaxed_by_PET_MAD": {"cell_angstrom": [[-5.776, 4.925, 0.0], [-11.553, -9.85, 0.0], [0.0, 0.0, 29.267]], "elements": ["Ti", "Ti", "Ti", "Ti", "Ti", "Ti", "Ti", "Ti", "N", "N", "N", "N", "N", "N", "N", "N", "Ti", "Ti", "Ti", "Ti", "Ti", "Ti", "Ti", "Ti", "Ti", "Ti", "Ti", "Ti", "Ti", "Ti", "Ti", "Ti", "N", "N", "N", "N", "N", "N", "N", "N", "Ti", "Ti", "Ti", "Ti", "Ti", "Ti", "Ti", "Ti", "Ti", "Ti", "Ti", "Ti", "Ti", "Ti", "Ti", "Ti", "N", "N", "N", "N", "N", "N", "N", "N", "Ti", "Ti", "Ti", "Ti", "Ti", "Ti", "Ti", "Ti", "Ti", "Ti", "Ti", "Ti", "Ti", "Ti", "Ti", "Ti", "N", "N", "N", "N", "N", "N", "N", "N", "Ti", "Ti", "Ti", "Ti", "Ti", "Ti", "Ti", "Ti", "Ag", "Ag", "Ag", "Ag", "Ag", "Ag", "Ag", "Ag", "Ag", "Ag", "Ag", "Ag", "Ag", "Ag", "Ag", "Ag", "Ag", "Ag", "Ag", "Ag", "Ag", "Ag", "Ag", "Ag", "Ag", "Ag", "Ag", "Ag", "Ag", "Ag", "Ag", "Ag", "Ag", "Ag", "Ag", "Ag", "Ag", "Ag", "Ag", "Ag", "Ag", "Ag", "Ag", "Ag", "Ag", "Ag", "Ag", "Ag", "Ag", "Ag", "Ag", "Ag", "Ag", "Ag", "Ag", "Ag", "Ag", "Ag", "Ag", "Ag"], "positions_angstrom": [[-10.02, -1.518, 5.503], [-10.02, -6.443, 5.503], [-4.244, 3.407, 5.503], [-4.244, -1.518, 5.503], [-7.138, -0.95, 5.5], [-7.138, -5.875, 5.5], [-12.914, -5.875, 5.5], [-1.361, -0.95, 5.5], [-5.99, -2.518, 5.941], [-11.767, -2.518, 5.941], [-11.767, -7.443, 5.941], [-5.99, 2.407, 5.941], [-8.88, -4.868, 5.941], [-14.656, -4.868, 5.941], [-3.103, 0.056, 5.941], [-8.88, 0.056, 5.941], [-7.734, -3.369, 6.743], [-13.51, -3.369, 6.743], [-1.957, 1.556, 6.743], [-7.734, 1.556, 6.743], [-10.623, -4.019, 6.745], [-10.623, -8.944, 6.745], [-4.846, 0.906, 6.745], [-4.846, -4.019, 6.745], [-5.91, -1.486, 7.863], [-11.686, -1.486, 7.863], [-11.686, -6.412, 7.863], [-5.91, 3.438, 7.863], [-8.798, -0.977, 7.863], [-8.798, -5.902, 7.863], [-14.575, -5.902, 7.863], [-3.022, -0.977, 7.863], [-7.61, -2.47, 8.602], [-13.387, -2.47, 8.602], [-13.387, -7.395, 8.602], [-7.61, 2.455, 8.602], [-10.498, -4.918, 8.602], [-16.274, -4.918, 8.602], [-4.722, 0.007, 8.602], [-10.498, 0.007, 8.602], [-9.263, -3.463, 9.362], [-15.039, -3.463, 9.362], [-3.486, 1.462, 9.362], [-9.263, 1.462, 9.362], [-6.374, -3.924, 9.362], [-12.151, -3.924, 9.362], [-12.151, -8.849, 9.362], [-6.374, 1.001, 9.362], [-7.528, -1.477, 10.421], [-7.532, -6.394, 10.418], [-13.308, -6.397, 10.418], [-1.752, -1.475, 10.423], [-10.414, -0.988, 10.425], [-10.424, -5.91, 10.415], [-4.643, 3.938, 10.419], [-4.638, -0.992, 10.426], [-9.183, -2.446, 11.192], [-9.197, -7.364, 11.174], [-3.412, 2.483, 11.185], [-3.404, -2.45, 11.19], [-6.293, -4.941, 11.186], [-12.083, -4.935, 11.181], [-0.528, -0.013, 11.183], [-6.295, -0.024, 11.186], [-10.855, -3.454, 11.921], [-10.875, -8.362, 11.91], [-5.084, 1.476, 11.917], [-5.067, -3.461, 11.938], [-7.958, -3.934, 11.927], [-13.757, -3.928, 11.911], [-2.206, 0.987, 11.928], [-7.962, 0.98, 11.922], [-9.091, -1.536, 13.072], [-9.099, -6.44, 13.033], [-14.86, -6.444, 13.056], [-3.296, -1.527, 13.06], [-6.18, -0.95, 13.06], [-11.976, -0.954, 13.045], [-11.986, -5.84, 13.053], [-6.196, 4.003, 13.052], [-10.818, -2.485, 13.758], [-10.834, -7.366, 13.727], [-5.035, 2.487, 13.742], [-4.998, -2.462, 13.799], [-7.91, -4.937, 13.757], [-13.734, -4.899, 13.731], [-2.147, -0.013, 13.787], [-7.894, -0.02, 13.755], [-6.675, -3.435, 14.373], [-12.489, -3.433, 14.392], [-12.506, -8.324, 14.372], [-6.652, 1.476, 14.382], [-9.592, -4.002, 14.381], [-15.414, -3.952, 14.368], [-3.806, 0.998, 14.391], [-9.507, 0.986, 14.402], [-10.291, -0.171, 16.753], [-13.361, 3.743, 16.422], [-10.606, 2.814, 16.637], [-12.368, -2.195, 16.864], [-15.493, 1.83, 16.898], [-12.913, 0.776, 16.92], [-14.477, -4.244, 16.907], [-17.572, -0.275, 16.531], [-14.994, -1.368, 16.58], [-16.87, -6.116, 16.418], [-19.938, -2.274, 16.532], [-17.226, -3.302, 16.88], [-19.495, -8.037, 16.767], [-22.552, -4.199, 16.753], [-19.687, -5.181, 16.699], [-11.111, 1.22, 19.1], [-8.44, 0.178, 19.036], [-11.564, 4.125, 19.051], [-13.444, -0.834, 19.136], [-10.731, -1.746, 19.151], [-13.811, 2.221, 19.13], [-15.682, -2.792, 19.134], [-12.954, -3.805, 19.156], [-16.098, 0.105, 19.047], [-18.068, -4.806, 19.082], [-15.38, -5.813, 19.031], [-18.424, -1.783, 19.003], [-20.422, -6.68, 19.07], [-17.694, -7.669, 19.027], [-20.748, -3.751, 19.009], [-12.153, 2.555, 21.414], [-9.457, 1.57, 21.414], [-6.762, 0.585, 21.414], [-14.463, 0.585, 21.414], [-11.768, -0.4, 21.414], [-9.072, -1.385, 21.414], [-16.774, -1.385, 21.414], [-14.078, -2.37, 21.414], [-11.383, -3.355, 21.414], [-19.084, -3.355, 21.414], [-16.389, -4.34, 21.414], [-13.693, -5.325, 21.414], [-21.395, -5.325, 21.414], [-18.699, -6.31, 21.414], [-16.004, -7.295, 21.414], [-10.099, -0.072, 23.767], [-13.18, 3.868, 23.767], [-10.484, 2.883, 23.767], [-12.41, -2.042, 23.767], [-15.49, 1.898, 23.767], [-12.795, 0.913, 23.767], [-14.72, -4.012, 23.767], [-17.801, -0.072, 23.767], [-15.105, -1.057, 23.767], [-17.031, -5.982, 23.767], [-20.111, -2.042, 23.767], [-17.416, -3.026, 23.767], [-19.341, -7.952, 23.767], [-22.422, -4.012, 23.767], [-19.726, -4.996, 23.767]]}, "structure_relaxed_by_DFT": {"cell_angstrom": [[-5.776, 4.925, 0.0], [-11.553, -9.85, 0.0], [0.0, 0.0, 29.267]], "elements": ["Ti", "Ti", "Ti", "Ti", "Ti", "Ti", "Ti", "Ti", "N", "N", "N", "N", "N", "N", "N", "N", "Ti", "Ti", "Ti", "Ti", "Ti", "Ti", "Ti", "Ti", "Ti", "Ti", "Ti", "Ti", "Ti", "Ti", "Ti", "Ti", "N", "N", "N", "N", "N", "N", "N", "N", "Ti", "Ti", "Ti", "Ti", "Ti", "Ti", "Ti", "Ti", "Ti", "Ti", "Ti", "Ti", "Ti", "Ti", "Ti", "Ti", "N", "N", "N", "N", "N", "N", "N", "N", "Ti", "Ti", "Ti", "Ti", "Ti", "Ti", "Ti", "Ti", "Ti", "Ti", "Ti", "Ti", "Ti", "Ti", "Ti", "Ti", "N", "N", "N", "N", "N", "N", "N", "N", "Ti", "Ti", "Ti", "Ti", "Ti", "Ti", "Ti", "Ti", "Ag", "Ag", "Ag", "Ag", "Ag", "Ag", "Ag", "Ag", "Ag", "Ag", "Ag", "Ag", "Ag", "Ag", "Ag", "Ag", "Ag", "Ag", "Ag", "Ag", "Ag", "Ag", "Ag", "Ag", "Ag", "Ag", "Ag", "Ag", "Ag", "Ag", "Ag", "Ag", "Ag", "Ag", "Ag", "Ag", "Ag", "Ag", "Ag", "Ag", "Ag", "Ag", "Ag", "Ag", "Ag", "Ag", "Ag", "Ag", "Ag", "Ag", "Ag", "Ag", "Ag", "Ag", "Ag", "Ag", "Ag", "Ag", "Ag", "Ag"], "positions_angstrom": [[-10.02, -1.518, 5.503], [-10.02, -6.443, 5.503], [-4.244, 3.407, 5.503], [-4.244, -1.518, 5.503], [-7.138, -0.95, 5.5], [-7.138, -5.875, 5.5], [-12.914, -5.875, 5.5], [-1.361, -0.95, 5.5], [-5.99, -2.518, 5.941], [-11.767, -2.518, 5.941], [-11.767, -7.443, 5.941], [-5.99, 2.407, 5.941], [-8.88, -4.868, 5.941], [-14.656, -4.868, 5.941], [-3.103, 0.056, 5.941], [-8.88, 0.056, 5.941], [-7.734, -3.369, 6.743], [-13.51, -3.369, 6.743], [-1.957, 1.556, 6.743], [-7.734, 1.556, 6.743], [-10.623, -4.019, 6.745], [-10.623, -8.944, 6.745], [-4.846, 0.906, 6.745], [-4.846, -4.019, 6.745], [-5.91, -1.486, 7.863], [-11.686, -1.486, 7.863], [-11.686, -6.412, 7.863], [-5.91, 3.438, 7.863], [-8.798, -0.977, 7.863], [-8.798, -5.902, 7.863], [-14.575, -5.902, 7.863], [-3.022, -0.977, 7.863], [-7.61, -2.47, 8.602], [-13.387, -2.47, 8.602], [-13.387, -7.395, 8.602], [-7.61, 2.455, 8.602], [-10.498, -4.918, 8.602], [-16.274, -4.918, 8.602], [-4.722, 0.007, 8.602], [-10.498, 0.007, 8.602], [-9.263, -3.463, 9.362], [-15.039, -3.463, 9.362], [-3.486, 1.462, 9.362], [-9.263, 1.462, 9.362], [-6.374, -3.924, 9.362], [-12.151, -3.924, 9.362], [-12.151, -8.849, 9.362], [-6.374, 1.001, 9.362], [-7.537, -1.474, 10.419], [-7.537, -6.396, 10.418], [-13.313, -6.401, 10.423], [-1.761, -1.475, 10.421], [-10.421, -0.989, 10.422], [-10.426, -5.913, 10.417], [-4.649, 3.936, 10.421], [-4.651, -0.991, 10.42], [-9.198, -2.443, 11.193], [-9.202, -7.367, 11.184], [-3.421, 2.483, 11.188], [-3.422, -2.448, 11.181], [-6.307, -4.941, 11.185], [-12.09, -4.945, 11.19], [-0.536, -0.02, 11.184], [-6.309, -0.022, 11.186], [-10.875, -3.455, 11.904], [-10.881, -8.378, 11.902], [-5.089, 1.464, 11.908], [-5.089, -3.459, 11.918], [-7.981, -3.93, 11.909], [-13.767, -3.932, 11.905], [-2.212, 0.992, 11.912], [-7.977, 0.992, 11.908], [-9.106, -1.522, 13.063], [-9.105, -6.441, 13.04], [-14.878, -6.436, 13.048], [-3.322, -1.507, 13.025], [-6.207, -0.956, 13.041], [-11.988, -0.952, 13.033], [-11.997, -5.857, 13.06], [-6.218, 3.974, 13.038], [-10.821, -2.475, 13.744], [-10.831, -7.38, 13.729], [-5.034, 2.481, 13.754], [-5.006, -2.443, 13.777], [-7.913, -4.931, 13.75], [-13.727, -4.915, 13.744], [-2.152, -0.025, 13.77], [-7.903, -0.01, 13.751], [-6.682, -3.44, 14.362], [-12.511, -3.43, 14.383], [-12.514, -8.369, 14.367], [-6.671, 1.46, 14.388], [-9.614, -3.988, 14.373], [-15.42, -3.938, 14.377], [-3.82, 1.002, 14.394], [-9.535, 1.004, 14.388], [-10.312, -0.209, 16.694], [-13.357, 3.741, 16.4], [-10.634, 2.782, 16.594], [-12.351, -2.238, 16.84], [-15.467, 1.837, 16.861], [-12.919, 0.747, 16.868], [-14.422, -4.277, 16.845], [-17.49, -0.295, 16.46], [-14.953, -1.407, 16.493], [-16.866, -6.126, 16.375], [-19.915, -2.269, 16.487], [-17.175, -3.332, 16.818], [-19.518, -8.04, 16.734], [-22.555, -4.219, 16.725], [-19.67, -5.177, 16.639], [-11.11, 1.223, 19.018], [-8.441, 0.177, 18.962], [-11.561, 4.123, 18.991], [-13.446, -0.841, 19.052], [-10.732, -1.744, 19.079], [-13.8, 2.229, 19.053], [-15.665, -2.791, 19.045], [-12.947, -3.826, 19.083], [-16.085, 0.095, 18.966], [-18.065, -4.79, 19.011], [-15.373, -5.806, 18.947], [-18.407, -1.789, 18.912], [-20.42, -6.659, 18.995], [-17.695, -7.654, 18.948], [-20.754, -3.744, 18.939], [-12.159, 2.564, 21.292], [-9.463, 1.579, 21.292], [-6.768, 0.594, 21.292], [-14.47, 0.594, 21.292], [-11.774, -0.391, 21.292], [-9.078, -1.376, 21.292], [-16.78, -1.376, 21.292], [-14.084, -2.361, 21.292], [-11.389, -3.346, 21.292], [-19.091, -3.346, 21.292], [-16.395, -4.331, 21.292], [-13.699, -5.316, 21.292], [-21.401, -5.316, 21.292], [-18.706, -6.301, 21.292], [-16.01, -7.286, 21.292], [-10.105, -0.062, 23.645], [-13.186, 3.878, 23.645], [-10.49, 2.893, 23.645], [-12.416, -2.032, 23.645], [-15.496, 1.908, 23.645], [-12.801, 0.923, 23.645], [-14.726, -4.002, 23.645], [-17.807, -0.062, 23.645], [-15.111, -1.047, 23.645], [-17.037, -5.972, 23.645], [-20.118, -2.032, 23.645], [-17.422, -3.017, 23.645], [-19.347, -7.942, 23.645], [-22.428, -4.002, 23.645], [-19.732, -4.987, 23.645]]}, "notes_on_the_results": {"known_limit": "The work to part is the strained film's, while the metal's surface energy is the unstrained one. The contact angle, the cap on the work of adhesion and any interface energy therefore mix the two, and may be biased where the strain changes the film's area by over 5%, as it does in this cell. The size of that bias wasn't calculated. "}, "run_times": ["search of a film's placings with PET-MAD (156 atoms): 49 s on 16 vCPUs (Intel Xeon).", "r²SCAN+rVV10 relaxation of a slab, 5 runs (60 to 156 atoms): 96 to 453 s each on 16 vCPUs (AMD EPYC)."]}